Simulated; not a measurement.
{"material": "amorphous SiO₂/largely crystalline HfO₂ with an oxide layer of 75% La and 25% Li", "family": "dipole layers between amorphous silica and largely crystalline hafnia", "design": {"dopant": "La", "codopant": "Li", "share": 25}, "added_cations_1e14_per_cm2": {"La": 5.44, "Li": 1.81}, "method": "Learned potentials made this structure. NEP89 quenched the two films, and PET-MAD relaxed them, and then, with every mass set to 25 u, melted the middle of the stack at 5000 K, held it at 3200 K for 4.5 ps, cooled it to 1400 K in 9 ps and then to 100 K, and relaxed it. r²SCAN at 500 eV (PAW, Γ point, dipole correction) then relaxed it for up to 12 steps, towards 0.12 eV/Å. Atoms tagged 0 stayed where the potentials put them, and those tagged 2 moved as one body. The undoped stacks' and crystalline oxides' values were calculated beforehand in the DFT code, with the same PAW files. A threshold shift is the vacuum step of a blank, which is the same stack with a layer of HfO₂, less this stack's.", "check_against_measurements": "This method missed its check: for six elements, differences between mean shifts were 0.32 V off, where 0.25 was allowed and predicting no change gives 0.44. That supports a large change's direction, and not its size. The other quantities are unchecked. No measured shift was compared for Li.", "limits": "There is no silicon channel, gate metal or fixed charge, and the layer was put at the interface by hand. The potentials have no explicit long-range electrostatics. PET-MAD's energies favour large dipoles more than r²SCAN's do, so it probably exaggerates differences between layers. The slab's free faces can set its gap. The melt's height is fixed by an assumed volume for each oxide, which the added thickness mostly repeats.", "note": "This is one small glass. Its step scatters from glass to glass by 0.6 to 1.2 V, depending on the layer, so only the mean of many is a prediction. A state's shares are as the DFT code divides it among the atoms, and another division would give other shares.", "zero_of_the_shifts": "The blank only adds HfO₂ to HfO₂, which should shift nothing, yet its vacuum step lies 0.26 ± 0.05 V from that of the stack with no layer, for an unknown cause. So the zero of these shifts is unsure by about that much, and those from the blank were mostly more negative than the measured ones.", "threshold_shift_of_all_cells_V": {"mean": -0.738, "standard_error": 0.068, "cells": 127, "mean_from_the_stack_with_no_layer": -0.471}, "r2SCAN": {"vacuum_step_hafnia_less_silica_eV": -0.678, "slab_gap_eV": 4.17, "highest_filled_state_shares": {"O": 0.95, "Si": 0.0, "Hf": 0.03, "Li": 0.0, "La": 0.01}, "lowest_empty_state_shares": {"O": 0.4, "Si": 0.0, "Hf": 0.58, "Li": 0.0, "La": 0.02}, "threshold_shift_V": -0.93, "largest_force_left_eV_per_angstrom": 0.068, "dopants": {"La": {"effective_coordination_number": 5.5, "oxygen_bond_angstrom": 2.442, "share_of_its_oxygens_on_Si": 0.42, "share_of_its_oxygens_on_Hf": 0.71}, "Li": {"effective_coordination_number": 2.88, "oxygen_bond_angstrom": 1.967, "share_of_its_oxygens_on_Si": 0.5, "share_of_its_oxygens_on_Hf": 0.33}}, "Si_O_Si_bridges": 42, "oxygens_on_one_Si": 12, "O_O_bonds": 0}, "structure_from_the_learned_potentials": {"cell_angstrom": [10.5, 10.5, 29.0], "elements": "O O O Si O Si O Si O O O Si Si O Si O Si O O Si O O O Si Si O O O Si Si O Si O Si O Si O Si O Si O O Si O Si O O O O Si O O O O O O O O O O Si O Si O Si O O O O O Si O Hf Hf O Hf O O O O O O Hf O Hf Hf O Hf O Hf O O O O O Hf Hf Hf O O Hf O Hf O O O O Hf Hf O O O Hf O O O Hf O O Hf O O O Hf O O O O O O Hf O Hf O O O Hf O O Hf O O Hf O O O Li O O La O O Li O La La O O La La La O", "tags": "111010011010001111101001000000111001010101100100101101010011110010001110222112122122121111221112111212121121212122121122212221212111212212121221111111111111111111", "positions_angstrom": [[2.584, 6.007, 10.083], [2.353, 5.766, 14.969], [0.262, 8.089, 12.15], [3.048, 6.274, 8.526], [5.87, 5.973, 9.983], [3.704, 4.766, 6.061], [3.866, 1.414, 7.571], [0.734, 9.558, 11.907], [0.012, 2.212, 11.04], [5.513, 8.206, 5.446], [6.286, 4.023, 11.72], [8.765, 9.824, 6.379], [5.03, 0.634, 8.388], [2.208, 0.648, 5.622], [2.726, 10.028, 14.216], [6.505, 1.42, 14.828], [5.706, 7.304, 9.079], [7.465, 6.326, 12.053], [8.249, 1.637, 9.995], [8.962, 6.721, 6.57], [4.647, 6.957, 16.041], [8.94, 5.704, 7.85], [10.147, 10.12, 5.534], [1.236, 4.929, 14.128], [7.987, 1.631, 8.365], [7.657, 6.452, 5.599], [0.04, 3.918, 9.007], [5.44, 9.821, 7.496], [5.764, 9.775, 5.89], [8.961, 4.293, 8.646], [2.907, 8.45, 14.526], [5.627, 9.586, 10.898], [1.618, 9.722, 10.424], [3.611, 1.467, 5.971], [2.461, 5.691, 5.458], [7.003, 5.267, 10.949], [8.666, 0.412, 7.568], [4.921, 1.577, 14.41], [1.766, 6.825, 7.705], [0.997, 0.002, 9.093], [6.324, 6.992, 7.643], [8.146, 4.578, 10.006], [2.478, 4.961, 11.345], [6.371, 1.542, 8.438], [6.106, 6.777, 6.038], [6.714, 10.285, 11.821], [8.414, 3.063, 7.716], [5.112, 5.533, 5.635], [4.691, 0.086, 9.881], [1.471, 6.856, 6.096], [6.354, 8.582, 9.792], [9.971, 10.442, 9.568], [4.819, 0.511, 5.294], [9.793, 0.026, 12.039], [8.879, 8.308, 6.975], [3.9, 4.928, 12.137], [3.632, 4.993, 7.681], [3.628, 3.132, 5.648], [1.78, 10.257, 12.928], [1.443, 1.57, 8.99], [9.512, 0.976, 10.724], [4.544, 8.646, 11.663], [1.202, 9.896, 6.041], [1.726, 8.403, 5.561], [5.123, 4.053, 12.842], [1.096, 9.805, 7.645], [4.09, 7.516, 8.724], [7.354, 10.024, 5.562], [4.72, 2.517, 13.113], [2.181, 3.556, 10.593], [0.93, 2.86, 9.872], [10.402, 6.494, 5.828], [4.108, 9.366, 23.272], [9.365, 9.361, 23.284], [5.255, 0.613, 23.706], [2.202, 9.389, 19.304], [2.255, 1.98, 17.62], [0.328, 2.361, 21.887], [0.241, 9.482, 18.399], [5.58, 5.865, 21.887], [5.251, 4.116, 23.701], [6.831, 8.352, 14.262], [4.104, 5.862, 23.271], [8.111, 2.361, 21.701], [3.696, 0.519, 17.006], [1.446, 0.613, 22.169], [6.949, 4.09, 20.13], [2.644, 7.33, 16.253], [0.376, 4.345, 17.309], [7.366, 5.834, 19.288], [0.331, 9.362, 21.889], [8.106, 5.864, 21.7], [1.362, 0.663, 20.086], [9.321, 5.979, 18.712], [7.301, 4.936, 17.401], [1.441, 7.612, 22.165], [7.681, 1.899, 16.604], [2.624, 2.368, 19.524], [7.927, 9.17, 18.184], [2.815, 0.618, 23.644], [9.162, 5.213, 16.579], [0.008, 7.607, 23.699], [3.76, 6.38, 19.729], [5.25, 7.613, 23.702], [1.388, 3.353, 14.325], [8.81, 3.296, 15.846], [8.069, 0.613, 23.662], [5.979, 9.294, 19.024], [4.105, 2.362, 23.274], [4.176, 8.272, 19.513], [2.854, 5.859, 21.682], [4.356, 3.26, 19.413], [1.442, 4.111, 22.167], [2.86, 9.374, 21.684], [3.755, 0.451, 19.07], [5.586, 9.366, 21.892], [6.214, 2.4, 19.387], [2.837, 5.952, 17.988], [2.811, 4.114, 23.64], [9.363, 2.358, 23.284], [0.326, 5.86, 21.884], [5.359, 5.826, 18.776], [8.065, 7.613, 23.657], [6.696, 4.113, 22.183], [0.008, 4.11, 23.701], [5.462, 4.862, 14.197], [2.858, 2.36, 21.683], [8.177, 1.961, 18.565], [2.812, 7.615, 23.634], [4.278, 0.098, 14.059], [9.551, 8.686, 16.788], [1.586, 4.17, 19.936], [9.36, 5.859, 23.283], [6.548, 0.469, 20.035], [8.065, 4.112, 23.657], [8.115, 9.37, 21.701], [0.823, 5.72, 18.667], [0.012, 0.61, 23.704], [1.683, 7.424, 19.953], [6.7, 0.614, 22.186], [2.744, 9.139, 17.372], [5.585, 2.363, 21.893], [6.695, 7.614, 22.184], [5.87, 2.38, 17.463], [6.776, 7.637, 20.048], [4.136, 2.126, 15.695], [6.255, 8.225, 16.141], [8.491, 7.068, 16.164], [2.142, 0.317, 15.495], [9.112, 7.121, 13.523], [9.75, 8.965, 14.824], [8.95, 0.428, 16.255], [3.21, 8.641, 10.364], [1.374, 5.31, 12.489], [4.996, 7.257, 13.565], [9.216, 0.146, 19.613], [10.232, 5.408, 14.636], [0.636, 7.152, 17.023], [7.906, 10.268, 13.811], [4.96, 4.66, 16.671], [0.598, 2.157, 15.986], [5.429, 9.864, 17.189]]}, "structure_after_r2SCAN": {"cell_angstrom": [10.5, 10.5, 29.0], "elements": "O O O Si O Si O Si O O O Si Si O Si O Si O O Si O O O Si Si O O O Si Si O Si O Si O Si O Si O Si O O Si O Si O O O O Si O O O O O O O O O O Si O Si O Si O O O O O Si O Hf Hf O Hf O O O O O O Hf O Hf Hf O Hf O Hf O O O O O Hf Hf Hf O O Hf O Hf O O O O Hf Hf O O O Hf O O O Hf O O Hf O O O Hf O O O O O O Hf O Hf O O O Hf O O Hf O O Hf O O O Li O O La O O Li O La La O O La La La O", "tags": "111010011010001111101001000000111001010101100100101101010011110010001110222112122122121111221112111212121121212122121122212221212111212212121221111111111111111111", "positions_angstrom": [[2.577, 6.02, 10.071], [2.359, 5.5, 14.824], [0.162, 8.025, 11.968], [3.048, 6.274, 8.526], [5.837, 5.92, 9.924], [3.704, 4.766, 6.061], [3.866, 1.414, 7.571], [0.69, 9.487, 11.82], [0.052, 2.194, 11.014], [5.513, 8.206, 5.446], [6.24, 3.853, 11.518], [8.765, 9.824, 6.379], [5.03, 0.634, 8.388], [2.208, 0.648, 5.622], [2.778, 9.808, 14.061], [6.462, 1.331, 14.612], [5.698, 7.29, 9.074], [7.313, 6.187, 12.056], [8.271, 1.648, 9.989], [8.962, 6.721, 6.57], [4.642, 6.7, 15.801], [8.94, 5.704, 7.85], [10.147, 10.12, 5.534], [1.231, 4.709, 13.965], [7.987, 1.631, 8.365], [7.657, 6.452, 5.599], [0.04, 3.918, 9.007], [5.44, 9.821, 7.496], [5.764, 9.775, 5.89], [8.961, 4.293, 8.646], [2.917, 8.217, 14.306], [5.574, 9.552, 10.865], [1.615, 9.68, 10.373], [3.611, 1.467, 5.971], [2.461, 5.691, 5.458], [6.936, 5.17, 10.884], [8.666, 0.412, 7.568], [4.884, 1.424, 14.152], [1.766, 6.825, 7.705], [0.994, -0.01, 9.08], [6.324, 6.992, 7.643], [8.169, 4.585, 10.007], [2.487, 4.893, 11.254], [6.371, 1.542, 8.438], [6.106, 6.777, 6.038], [6.654, 10.266, 11.782], [8.414, 3.063, 7.716], [5.112, 5.533, 5.635], [4.671, 0.075, 9.863], [1.471, 6.856, 6.096], [6.361, 8.557, 9.784], [9.971, 10.43, 9.562], [4.819, 0.511, 5.294], [9.799, 0.015, 12.02], [8.879, 8.308, 6.975], [3.908, 4.827, 12.03], [3.632, 4.993, 7.681], [3.628, 3.132, 5.648], [1.762, 10.112, 12.848], [1.417, 1.555, 8.926], [9.53, 0.975, 10.712], [4.509, 8.563, 11.586], [1.202, 9.896, 6.041], [1.726, 8.403, 5.561], [5.091, 3.843, 12.652], [1.096, 9.805, 7.645], [4.09, 7.516, 8.724], [7.354, 10.024, 5.562], [4.649, 2.303, 12.816], [2.244, 3.514, 10.452], [0.941, 2.838, 9.82], [10.402, 6.494, 5.828], [4.078, 9.058, 22.994], [9.335, 9.053, 23.006], [5.225, 0.305, 23.428], [2.207, 9.113, 19.053], [2.302, 1.76, 17.371], [0.299, 2.053, 21.609], [0.23, 9.23, 18.156], [5.55, 5.557, 21.608], [5.221, 3.808, 23.423], [6.872, 8.169, 14.126], [4.074, 5.554, 22.993], [8.081, 2.053, 21.423], [3.85, 0.356, 16.824], [1.416, 0.305, 21.891], [6.856, 3.783, 19.861], [2.669, 7.124, 16.048], [0.389, 4.067, 17.036], [7.33, 5.472, 18.988], [0.302, 9.055, 21.61], [8.076, 5.557, 21.422], [1.347, 0.397, 19.809], [9.279, 5.659, 18.407], [7.271, 4.379, 17.113], [1.411, 7.304, 21.887], [7.619, 1.792, 16.398], [2.589, 2.123, 19.271], [7.947, 8.842, 17.984], [2.785, 0.31, 23.366], [9.148, 4.848, 16.306], [-0.022, 7.299, 23.421], [3.772, 6.055, 19.459], [5.22, 7.305, 23.424], [1.365, 3.126, 14.066], [8.903, 2.992, 15.496], [8.039, 0.305, 23.384], [5.981, 8.952, 18.812], [4.075, 2.054, 22.995], [4.167, 7.953, 19.287], [2.824, 5.552, 21.404], [4.297, 3.091, 19.139], [1.412, 3.803, 21.888], [2.83, 9.066, 21.406], [3.787, 0.231, 18.878], [5.556, 9.058, 21.614], [6.092, 2.063, 19.162], [2.828, 5.664, 17.733], [2.781, 3.806, 23.362], [9.333, 2.051, 23.005], [0.296, 5.552, 21.605], [5.37, 5.587, 18.426], [8.036, 7.306, 23.379], [6.666, 3.806, 21.905], [-0.022, 3.802, 23.423], [5.47, 4.561, 14.039], [2.828, 2.053, 21.405], [8.049, 1.799, 18.362], [2.782, 7.307, 23.356], [4.313, -0.099, 13.877], [9.545, 8.338, 16.64], [1.524, 3.88, 19.678], [9.33, 5.551, 23.004], [6.546, 0.154, 19.779], [8.035, 3.804, 23.379], [8.085, 9.063, 21.423], [0.797, 5.448, 18.411], [-0.018, 0.302, 23.426], [1.668, 7.132, 19.681], [6.67, 0.306, 21.908], [2.794, 8.896, 17.169], [5.555, 2.055, 21.615], [6.665, 7.306, 21.906], [5.665, 1.758, 17.265], [6.766, 7.279, 19.782], [4.071, 2.021, 15.397], [6.242, 7.953, 15.973], [8.484, 6.728, 15.936], [2.249, 0.077, 15.364], [9.125, 6.946, 13.394], [9.751, 8.776, 14.723], [8.829, 0.297, 16.113], [3.119, 8.459, 10.383], [1.353, 5.204, 12.36], [5.076, 7.047, 13.392], [9.175, -0.064, 19.321], [10.227, 5.189, 14.437], [0.655, 6.911, 16.825], [7.88, 10.123, 13.737], [4.803, 4.366, 16.393], [0.639, 1.865, 15.724], [5.429, 9.476, 16.986]]}, "run_times": ["melt and quench of 2 cells with the learned potential PET-MAD, 64 runs (162 atoms): 2,010 to 5,324 s each on 4 vCPUs (AMD EPYC, Intel Xeon).", "r²SCAN relaxation, 127 runs (162 atoms): 122 to 1,111 s each on 16 vCPUs (AMD EPYC, Intel Xeon).", "HSE06 single point, 4 runs (162 atoms): 418 to 564 s each on 16 vCPUs (AMD EPYC)."]}